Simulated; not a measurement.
{"formula": "GaF3", "space_group": "Im-3", "property": "band gap", "method": {"name": "HSE06, without phonons or spin–orbit coupling, but for the values that name the coupling", "program": "dft"}, "structure": {"cell": {"a": 7.297}, "sites": [["Ga", "8c", 0.25, 0.25, 0.25], ["F", "24g", 0, 0.1998, 0.2927]], "relaxed_in": "r²SCAN", "starting_structure": "a calculated one from the Open Quantum Materials Database"}, "values": {"band_gap_eV": 7.64, "gap_type": "indirect, but nearly direct", "valence_top_at": "H", "conduction_bottom_at": "Γ", "least_direct_gap_eV": 7.66, "least_direct_gap_at": "Γ", "band_gap_with_spin_orbit_eV": 7.64}, "measured": ["Measured on GaF3 (R-3c): band gap 9.8 eV.", "Measured on GaF3 (rhombohedral, R-3c): band gap 9.6 eV."], "ground_state": {"method": "r²SCAN", "program": "dft", "energy_above_hull_meV_per_atom": 9, "band_gap_eV": 6.12, "magnetic_order": "none"}, "notes_on_the_results": {"notes": ["Spin–orbit coupling doesn't change the gap in r²SCAN on this structure, and so is taken not to change HSE06's.", "The remaining notes are on the crystal's structure and ground state.", "The crystal lies 9 meV per atom above another structure of this formula, a measured one (COD 8100893) in space group R-3c."], "on_the_method": {"known_error": "In our tests on 19 halides to which it gave over 6 eV, HSE06 was 2 eV narrower than the measured gap on average."}}, "run_times": {"this_property": ["HSE06 single point with band energies (16 atoms, 3×3×3 k-mesh, bands at 3 k-points): 10 s on 16 vCPUs (AMD EPYC).", "r²SCAN+SOC single point with band energies (16 atoms, 4×4×4 k-mesh, with a search for the band edges over many further k-points): 6 s on 16 vCPUs (AMD EPYC).", "Together these used 4.3 vCPU-minutes.", "Of these, the runs added for a study of the band edges with spin–orbit coupling (methods run: r²SCAN+SOC) used 96 vCPU-seconds.", "A calculation may also rest on runs that weren't added for it."]}}